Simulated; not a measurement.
{"formula": "In4Sn3O12", "space_group": "P1", "property": "refractive index and optical absorption", "method": {"name": "r²SCAN by independent particles, moved to HSE06's gap, without excitons, local fields, phonons or spin–orbit coupling", "program": "dft", "known_error": "In our tests on 54 crystals with direct gaps over 1.2 eV, it missed the refractive index measured below the gap by 3% on average, while Abbe numbers were about a quarter too high, and absorption near the edge was often only half the measured."}, "notes": ["The onsets share the error of HSE06's gap. In our tests on 31 oxides and halides of Zn, Cd, Ga, In, Ge, Sn or Sb, HSE06's gap was nearly always narrower than the measured one, by 0.55 eV on average.", "The remaining notes are on the crystal's structure and ground state.", "The gap of an oxide of Zn, Cd, In or tetravalent Sn in r²SCAN is often half the real one."], "structure": {"cell": {"a": 6.214, "b": 6.28, "c": 12.418, "alpha": 99.69, "beta": 99.26, "gamma": 99.4}, "sites": [["In", "1a", 0, 0, 0], ["In", "1a", 0.0014, 0.0001, 0.5053], ["In", "1a", 0.0874, 0.2599, 0.2806], ["In", "1a", 0.2528, 0.5538, 0.0445], ["In", "1a", 0.5366, 0.1795, 0.6495], ["In", "1a", 0.7051, 0.4706, 0.9129], ["In", "1a", 0.7098, 0.4728, 0.4164], ["In", "1a", 0.79, 0.7312, 0.6952], ["Sn", "1a", 0.0821, 0.2639, 0.7804], ["Sn", "1a", 0.2546, 0.5438, 0.5466], ["Sn", "1a", 0.3961, 0.8681, 0.8461], ["Sn", "1a", 0.3989, 0.8659, 0.3477], ["Sn", "1a", 0.5314, 0.1893, 0.147], ["Sn", "1a", 0.7909, 0.7311, 0.1917], ["O", "1a", 0.0806, 0.9118, 0.2917], ["O", "1a", 0.0861, 0.9382, 0.8072], ["O", "1a", 0.2168, 0.2991, 0.6443], ["O", "1a", 0.2191, 0.2773, 0.1373], ["O", "1a", 0.2939, 0.5526, 0.8727], ["O", "1a", 0.2999, 0.5591, 0.3832], ["O", "1a", 0.3417, 0.9788, 0.5006], ["O", "1a", 0.3511, 0.9564, 0.01], ["O", "1a", 0.4379, 0.7722, 0.684], ["O", "1a", 0.4612, 0.7522, 0.1928], ["O", "1a", 0.4808, 0.1815, 0.8179], ["O", "1a", 0.4924, 0.1754, 0.3099], ["O", "1a", 0.5633, 0.452, 0.5561], ["O", "1a", 0.5738, 0.4406, 0.0571], ["O", "1a", 0.7076, 0.8056, 0.8861], ["O", "1a", 0.7156, 0.8106, 0.3901], ["O", "1a", 0.7977, 0.0399, 0.1412], ["O", "1a", 0.808, 0.4504, 0.2523], ["O", "1a", 0.8265, 0.0466, 0.6458], ["O", "1a", 0.8275, 0.4453, 0.7567], ["O", "1a", 0.9671, 0.6919, 0.0608], ["O", "1a", 0.9795, 0.2852, 0.9337], ["O", "1a", 0.9858, 0.6834, 0.5573], ["O", "1a", 0.9874, 0.2875, 0.4392]], "relaxed_in": "r²SCAN", "starting_structure": "a calculated one from the Materials Project"}, "values": {"refractive_index_at_long_wavelengths": 2.01, "electronic_permittivity": 4.03, "refractive_index_at_589_nm": 2.06, "birefringence_at_long_wavelengths": 0.004, "birefringence_at_589_nm": 0.002, "abbe_number": 21, "onset_of_direct_absorption_at_1_per_μm_eV": 3.12, "onset_above_band_gap_eV": 0.37, "onset_of_direct_absorption_at_10_per_μm_eV": 4.13, "direct_absorption_at_589_nm_per_μm": 0, "efficiency_of_an_ideal_solar_cell_0.5_μm_thick_by_direct_absorption_percent": 4.0}, "ground_state": {"method": "r²SCAN", "program": "dft", "energy_above_hull_meV_per_atom": 39, "magnetic_order": "none"}, "notes_on_the_results": {"notes": ["Every transition is moved up by 0.97 eV, which makes the least direct gap 2.79 eV, as in HSE06. The band gap in HSE06 is 2.75 eV, and without phonons nothing is absorbed between the two.", "The transition across r²SCAN's least direct gap, at Γ, is weak: its Kane energy 2|p|²/m is 0.31 eV, as a mean over polarisations. The first transition at that point whose mean Kane energy is 1 eV or more lies 0.82 eV higher.", "Direct absorption that is under 1 per μm, but can still matter in a thick piece, begins at the least direct gap of 2.79 eV.", "Some polarisation reaches 1 per μm at 2.99 eV, and at 3.22 eV all of them do, a spread of 0.23 eV. The first polarisation lies at 26° from b and the last at 32° from c, 71° apart.", "Sunlight (AM1.5G) offers 3.5 mA/cm² above the band gap of 2.75 eV, of which a film 500 nm thick on a mirror, with no reflection at its front, absorbs 1.8. With only the radiative loss of a perfect absorber with that gap, a film's efficiency would be 4.0%."]}, "run_times": {"this_property": ["HSE06 single point with band energies (38 atoms, 24 k-points, bands at 4 k-points): 84 s on 32 vCPUs (AMD EPYC).", "r²SCAN single point with independent-particle optics, 2 runs (38 atoms, 40 k-points): 42 s (1 k-point for the optics, 52 empty bands) and 17 min (104 empty bands) on 16 vCPUs (AMD EPYC).", "Together these used 5.4 vCPU-hours."]}}